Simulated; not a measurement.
{"material": "amorphous Hf₄₀Zr₄₀Y₂₀ oxynitride with 19% N", "family": "amorphous high-κ oxides", "design": {"base": "Y", "second": "Hf", "second_percent": 40, "third": "Zr", "third_percent": 40, "fourth": null, "fourth_percent": 0, "nitrogen": 19}, "nominal_atomic_percent": {"Hf": 14.62, "N": 12.05, "O": 51.39, "Y": 7.31, "Zr": 14.62}, "method": "One cell of this glass, which learned potentials quenched from the melt and DFT then relaxed. One cell's values scatter about the glass's. Springs kept the hot anions from pairing. So fast a quench leaves more disorder than a real glass has, and the composition may really crystallise or unmix. VASP then calculated the cells in r²SCAN+rVV10 at one k-point, without spin. A cell counts as relaxed if no force is over 0.15 eV/Å. A learned potential proposes how the ions follow a strain or a field, and directions in which it slides are pinned. That can leave one cell's modulus a fifth too high. The moduli are Voigt's averages, an upper bound. Neighbours are counted within 1.32 times the cation's usual distance to its three nearest anions, and their means are over the cations. The mean bond length averages each kind of bond's median. The formation energy is from the elements' crystals and molecules, whose runs had their own cutoff and k-meshes, with no correction. The electrons' responses are plain r²SCAN's. The spectrum is of independent electrons on a finer mesh, with the empty bands raised by HSE06's shift. Tauc's line is fitted where α is 30,000 to 200,000 per cm, and no gap is given where it ends well below the cells' lowest transitions. The index is at 633 nm, from ε∞ in a finite field, with that spectrum's dispersion.", "check_against_measurements": {"summary": "Against measurements on dense films and bulk glasses of oxides and oxynitrides, this method's mean error, and its root-mean-square error in a change, were: density 1% low and 5% (45 cases); Young's modulus 18% low and 21% (29 cases); index 1% high and 3% (34 cases); dielectric constant κ 3% low and 37% (76 cases); Tauc gap 13% low and 23% (31 cases, and 1 with no value). Over amorphous materials of all sorts, they were 1% high and 2% for 50 bond lengths, and 1% high and 13% for 53 coordination numbers. No formation energy or thermal conductivity was compared.", "properties": {"density": {"bar": "met", "least_change_taken_as_resolved": "12%"}, "Young's modulus": {"bar": "missed, with an error in a change of 21% (23% among films), against a bar of 11% and 64% for predicting no change", "least_change_taken_as_resolved": "26%"}, "refractive index": {"bar": "missed, with an error in a change of 4.1% among films, against a bar of 3.5% and 19% for predicting no change", "least_change_taken_as_resolved": "7%"}, "dielectric constant κ": {"bar": "missed, with an error in a change of 37% (45% among films), against a bar of 15% and 90% for predicting no change", "least_change_taken_as_resolved": "57%"}, "Tauc gap": {"bar": "missed, with an error in a change of 23%, against a bar of 9% and 39% for predicting no change", "least_change_taken_as_resolved": "26%"}, "mean bond length": {"bar": "missed, with an error in a change of 2.7% among films, against a bar of 2% and 22% for predicting no change", "least_change_taken_as_resolved": "4%"}, "mean coordination number": {"bar": "missed, with an error in a change of 13% (15% among films), against a bar of 10% and 69% for predicting no change", "least_change_taken_as_resolved": "17%"}}}, "known_limit": "In the comparison with measurements, five of nine films with much La or Zr had a calculated κ of 1.6 to 1.8 times the measured one, though two of LaLuO₃ had a third too little. So a rise in κ that comes from adding either may not be real.", "atoms_in_the_cell": {"Hf": 14, "N": 11, "O": 50, "Y": 7, "Zr": 14}, "density_g_per_cm3": 7.228, "youngs_modulus_gpa": 131.866, "mean_coordination": 6.114, "mean_bond_length_angstrom": 2.17, "formation_energy_ev_per_atom": -3.335, "static_dielectric_constant": 23.234, "refractive_index": 2.272, "tauc_gap_ev": 3.549, "bulk_modulus_gpa": 119.062, "shear_modulus_gpa": 50.123, "electronic_dielectric_constant": 4.928, "hse06_gap_between_levels_at_gamma_ev": 3.858, "failures": [], "structure_from_the_learned_potential": {"cubic_cell_side_angstrom": 10.721, "positions_angstrom": {"Hf": [[0.28, 4.598, 9.133], [8.516, 4.837, 5.822], [6.631, 2.302, 5.058], [6.041, 2.529, 8.128], [3.129, 7.999, 5.75], [8.315, 10.058, 5.668], [1.775, 7.815, 2.264], [6.805, 7.848, 0.806], [2.483, 10.431, 4.141], [6.687, 1.049, 0.181], [1.042, 10.237, 10.182], [8.585, 7.48, 3.666], [9.857, 7.036, 0.547], [9.138, 2.398, 7.798]], "N": [[7.077, 8.382, 4.963], [6.091, 9.657, 0.057], [1.454, 1.171, 5.27], [8.29, 6.45, 1.782], [4.051, 8.318, 7.713], [9.575, 1.083, 6.205], [7.42, 3.195, 6.74], [9.415, 4.624, 7.79], [2.579, 8.656, 0.271], [5.264, 1.394, 6.46], [1.493, 9.172, 5.695]], "O": [[5.528, 7.566, 2.278], [1.079, 6.358, 0.798], [9.826, 6.434, 5.203], [2.741, 0.639, 10.42], [10.33, 3.825, 5.556], [8.263, 3.326, 4.177], [2.879, 4.079, 5.481], [1.67, 3.601, 8.052], [1.315, 9.1, 8.427], [7.686, 1.388, 8.876], [1.89, 6.38, 6.302], [6.705, 9.634, 7.422], [2.759, 0.846, 7.604], [9.453, 9.223, 7.202], [1.222, 3.371, 3.499], [4.26, 9.667, 5.253], [8.412, 7.659, 9.822], [4.764, 6.443, 5.799], [9.424, 5.294, 10.334], [10.37, 7.873, 2.417], [5.972, 4.572, 1.952], [3.763, 9.82, 2.546], [6.523, 4.102, 9.367], [0.326, 0.712, 0.913], [6.166, 6.561, 10.115], [3.37, 5.782, 9.368], [7.447, 6.293, 7.164], [7.1, 0.464, 4.434], [1.139, 6.004, 3.262], [4.162, 3.267, 7.948], [10.258, 9.058, 0.154], [9.957, 3.906, 1.859], [1.499, 3.532, 10.699], [7.422, 5.733, 4.187], [5.391, 0.948, 1.694], [4.236, 2.932, 0.063], [0.752, 6.575, 8.813], [10.55, 0.445, 8.792], [9.629, 1.187, 2.912], [1.196, 9.736, 2.76], [3.688, 1.395, 4.024], [8.521, 0.306, 0.487], [3.15, 7.465, 3.752], [7.667, 2.687, 1.096], [3.385, 4.796, 2.049], [9.933, 2.804, 9.633], [5.174, 0.924, 9.226], [5.303, 3.522, 4.289], [9.505, 9.389, 4.277], [7.907, 9.044, 2.273]], "Y": [[0.052, 7.539, 6.933], [3.522, 5.193, 7.276], [4.994, 5.861, 3.59], [4.378, 2.762, 2.423], [4.843, 5.007, 0.079], [5.818, 9.658, 3.451], [8.564, 9.806, 9.186]], "Zr": [[0.751, 10.718, 6.902], [10.437, 2.066, 4.489], [6.187, 7.743, 6.627], [4.71, 10.439, 7.581], [1.122, 4.969, 4.903], [9.823, 10.019, 2.161], [3.302, 2.15, 5.906], [4.12, 10.102, 0.63], [9.669, 2.183, 0.798], [2.852, 2.457, 9.433], [7.939, 4.453, 2.388], [1.35, 4.52, 1.788], [7.84, 5.627, 9.101], [2.581, 7.639, 9.22]]}}, "structure_relaxed_by_dft": {"cubic_cell_side_angstrom": 10.714, "positions_angstrom": {"Hf": [[0.283, 4.586, 9.142], [8.516, 4.824, 5.817], [6.627, 2.293, 5.047], [6.036, 2.506, 8.126], [3.126, 7.994, 5.761], [8.291, 10.053, 5.656], [1.787, 7.824, 2.269], [6.819, 7.833, 0.794], [2.484, 10.42, 4.134], [6.712, 1.037, 0.185], [1.039, 10.243, 10.172], [8.598, 7.46, 3.662], [9.885, 7.029, 0.522], [9.145, 2.383, 7.813]], "N": [[7.065, 8.362, 4.948], [6.115, 9.656, 0.061], [1.452, 1.171, 5.264], [8.288, 6.451, 1.771], [4.03, 8.318, 7.728], [9.555, 1.081, 6.185], [7.425, 3.168, 6.738], [9.411, 4.602, 7.797], [2.556, 8.676, 0.27], [5.261, 1.398, 6.441], [1.476, 9.154, 5.685]], "O": [[5.506, 7.526, 2.228], [1.121, 6.366, 0.79], [9.824, 6.423, 5.191], [2.731, 0.652, 10.412], [10.335, 3.83, 5.557], [8.264, 3.322, 4.174], [2.898, 4.11, 5.488], [1.656, 3.596, 8.038], [1.287, 9.094, 8.42], [7.676, 1.374, 8.882], [1.881, 6.384, 6.356], [6.712, 9.628, 7.401], [2.757, 0.843, 7.594], [9.448, 9.24, 7.192], [1.254, 3.384, 3.511], [4.236, 9.673, 5.272], [8.42, 7.647, 9.815], [4.766, 6.453, 5.811], [9.41, 5.262, 10.353], [10.369, 7.863, 2.391], [5.967, 4.54, 1.955], [3.754, 9.794, 2.525], [6.498, 4.101, 9.348], [0.35, 0.714, 0.924], [6.163, 6.567, 10.076], [3.332, 5.764, 9.376], [7.469, 6.278, 7.15], [7.077, 0.449, 4.416], [1.144, 6.016, 3.265], [4.156, 3.26, 7.926], [10.251, 9.062, 0.145], [9.971, 3.906, 1.887], [1.487, 3.531, 10.703], [7.427, 5.72, 4.169], [5.373, 0.956, 1.671], [4.226, 2.955, 0.053], [0.659, 6.599, 8.862], [10.538, 0.472, 8.778], [9.623, 1.178, 2.913], [1.183, 9.732, 2.767], [3.68, 1.398, 4.001], [8.549, 0.309, 0.488], [3.158, 7.468, 3.764], [7.68, 2.681, 1.094], [3.392, 4.811, 2.059], [9.931, 2.797, 9.64], [5.148, 0.908, 9.218], [5.296, 3.528, 4.296], [9.484, 9.358, 4.273], [7.889, 9.033, 2.271]], "Y": [[0.024, 7.543, 6.93], [3.548, 5.199, 7.287], [4.996, 5.848, 3.599], [4.367, 2.768, 2.413], [4.838, 5.032, 0.097], [5.816, 9.645, 3.417], [8.564, 9.798, 9.176]], "Zr": [[0.737, 10.701, 6.89], [10.426, 2.081, 4.484], [6.2, 7.727, 6.638], [4.682, 10.417, 7.553], [1.132, 4.982, 4.919], [9.807, 10.004, 2.158], [3.301, 2.164, 5.896], [4.133, 10.108, 0.602], [9.686, 2.182, 0.817], [2.85, 2.459, 9.417], [7.942, 4.451, 2.375], [1.357, 4.53, 1.802], [7.848, 5.607, 9.1], [2.52, 7.616, 9.238]]}}, "run_times": ["melt and quench on the learned potential PET-MAD-S 1.6 (with VASP's single points, to correct its pressure), 6 runs (96 to 104 atoms): 4,488 to 13,851 s each on 4 vCPUs (AMD EPYC).", "r²SCAN+rVV10 relaxation in VASP, 6 runs (96 to 104 atoms): 276 to 2,004 s each on 16 vCPUs (AMD EPYC, Intel Xeon).", "r²SCAN response to a field in VASP, 4 runs (96 to 104 atoms): 943 to 3,482 s each on 16 vCPUs (AMD EPYC, Intel Xeon).", "r²SCAN+rVV10 force constants in VASP, 4 runs (96 to 104 atoms): 261 to 877 s each on 16 vCPUs (AMD EPYC, Intel Xeon).", "r²SCAN+rVV10 elastic constants in VASP, 6 runs (96 to 104 atoms): 711 to 1,270 s each on 16 vCPUs (AMD EPYC).", "HSE06 levels in VASP, 4 runs (96 to 104 atoms): 236 to 328 s each on 16 vCPUs (AMD EPYC).", "r²SCAN optical spectrum in VASP, 4 runs (96 to 104 atoms): 529 to 866 s each on 16 vCPUs (AMD EPYC, Intel Xeon)."]}